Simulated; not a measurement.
{"formula": "Y3Zn3Ge", "space_group": "Imm2", "property": "plasma frequency and Fermi velocity", "method": {"name": "r²SCAN", "program": "The DFT code and BoltzTraP2 26.3.1", "known_error": "In our tests on 28 metals, its plasma frequencies missed the measured ones by 13% in the median and were mostly too high, most of all in the magnets Fe and FeSn, at 1.7 and 2.6 times the measured."}, "notes": ["BoltzTraP2 interpolated the bands from 336 irreducible k-points. The sums over the Fermi surface are at 300 K, without spin–orbit coupling. The plasma frequency is Drude's, unscreened. All electrons are taken to have one mean free path λ, which isn't calculated. Correlations that make electrons heavier are left out.", "These are the figures of the magnetic order that is given, and can change much with that order.", "The remaining notes are on the crystal's structure and ground state.", "r²SCAN can give a metal moments that are too large, or that the real one lacks, and can choose the wrong order."], "caution": "The crystal's structure or ground state is in some doubt; see the notes after the results.", "values": {"plasma_frequency_eV": 3.21, "rms_fermi_velocity_1e5_m_per_s": 3.77, "resistivity_times_mean_free_path_1e-16_ohm_m2": 18.8, "lowest_plasma_frequency_eV": 1.15, "highest_plasma_frequency_eV": 3.91, "resistivity_times_mean_free_path_along_best_axis_1e-16_ohm_m2": 13.1, "resistivity_times_mean_free_path_along_worst_axis_1e-16_ohm_m2": 141}, "structure": {"cell": {"a": 4.025, "b": 4.125, "c": 18.788}, "sites": [["Y", "2a", 0, 0, 0], ["Y", "2a", 0, 0, 0.375], ["Y", "2b", 0, 0.5, 0.1799], ["Zn", "2a", 0, 0, 0.5437], ["Zn", "2a", 0, 0, 0.8261], ["Zn", "2b", 0, 0.5, 0.7516], ["Ge", "2b", 0, 0.5, 0.6213]], "relaxed_in": "r²SCAN", "starting_structure": "a calculated one from the Alexandria database"}, "ground_state": {"method": "r²SCAN", "program": "dft", "energy_above_hull_meV_per_atom": 98, "magnetic_order": "antiferromagnetic", "kind_of_order_is_decided_in_this_method": false}, "notes_on_the_results": {"notes": ["The plasma frequency is 3.91 eV along a, 3.77 along b and 1.15 along c, with a root mean square of 3.21. On their own k-mesh, these sums have 0.62 states per eV and atom at the Fermi level.", "The resistivity times λ is 13.1 × 10⁻¹⁶ Ω m² along b, 13.1 along a and 141 along c, with a harmonic mean of 18.8.", "The remaining notes are on the crystal's structure and ground state.", "The magnetic order is undecided, since the lowest states are too close to rank with confidence."]}, "run_times": {"this_property": ["r²SCAN single point with band energies, 5 runs (14 atoms, 288 k-points, spin-polarised): from 58 s (bands at 60 k-points) to 86 s (bands at 136 k-points) on 16 vCPUs, summing to 6.5 min.", "BoltzTraP2, band interpolation and Boltzmann transport, 3 runs (14 atoms, 20 bands): from 6 s (60 irreducible k-points) to 8 s (336 irreducible k-points) on 4 vCPUs (AMD EPYC), summing to 21 s.", "Together these used 1.7 vCPU-hours."]}}